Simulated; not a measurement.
{"formula": "LiSi2N3", "space_group": "Cmc2_1", "property": "point defect", "of": {"defect": "Fe on Li's site"}, "method": {"name": "HSE06 supercell at one k-point, with the atoms held where r²SCAN left them after a search in PBEsol, and corrected for its size", "program": "VASP 6.6.1, with our DFT code for the band gap and the permittivities, and pydefect 0.10.1 for the correction", "known_error": "Twelve levels of V to Ni in five semiconductors, none an oxide or halide, lay 0.2 eV too near the valence band on average and up to 0.75."}, "notes": ["Charges from +3 to −3 were calculated, in a supercell of 96 atoms whose images lie 10.6 Å apart. There, at one mean-value k-point, away from Γ, VASP relaxed 38 defect structures with PBEsol, and then, with r²SCAN, the best at each charge that the defect held. A relaxation stops, often at its first step in the second functional, once it is predicted to gain under 4 meV more in the first or 8 meV in the second, and that gain is counted. One that runs out of steps may have up to 50 meV left. The size correction (after Kumagai and Oba) uses a static permittivity of 7.7 to 9.5 by axis.", "Where Fe has a partly filled d or f shell, its levels are less sure, since its structures and spins come from semilocal functionals, and a hybrid too can misplace such a shell.", "Only the nearest neighbours are listed, so longer bonds may be left out.", "The remaining notes are on the crystal's structure and ground state.", "The gap in r²SCAN is typically 20 to 30% too narrow, by our tests."], "caution": "Some of these results are doubtful; see the notes after them.", "values": {"host_band_gap_eV": 6.51, "stable_charges": [2, 1, 0, -1, -2, -3], "transition_levels": [{"charges": "+2/+1", "above_valence_band_eV": 0.64, "below_conduction_band_eV": 5.87}, {"charges": "+1/0", "above_valence_band_eV": 3.71, "below_conduction_band_eV": 2.8}, {"charges": "0/-1", "above_valence_band_eV": 5.39, "below_conduction_band_eV": 1.11}, {"charges": "-1/-2", "above_valence_band_eV": 6.0, "below_conduction_band_eV": 0.51}, {"charges": "-2/-3", "above_valence_band_eV": 6.03, "below_conduction_band_eV": 0.47}]}, "structure": {"cell": {"a": 9.206, "b": 5.286, "c": 4.778}, "sites": [["Li", "4a", 0, 0.159, 0], ["Si", "8b", 0.1658, 0.3366, 0.4875], ["N", "4a", 0, 0.2255, 0.5666], ["N", "8b", 0.1981, 0.3606, 0.126]], "relaxed_in": "r²SCAN", "starting_structure": "a calculated one from the Materials Project"}, "ground_state": {"method": "r²SCAN", "program": "our DFT code", "energy_above_hull_meV_per_atom": 0, "magnetic_order": "none"}, "notes_on_the_results": {"notes": ["VASP then ran HSE06 on seven of the defect's structures and on the perfect cell, with the atoms held. Those are the states that were stable in r²SCAN or might become so, with any other spin that lay lowest in PBEsol but that neither of the two could hold, and the hybrid hasn't tested any other charge. The valence-band top is the perfect cell's highest level, moved by r²SCAN's step from its k-point to the true top, and the gap of 6.5 eV is HSE06's by our DFT code.", "As the Fermi level rises through the gap, the defect's charge goes from +2 to +1, then 0, then −1, then −2, then −3. (+2/+1) lies 0.64 eV above the valence-band top and 5.87 eV below the conduction-band bottom. (+1/0) lies 3.71 eV above the valence-band top and 2.80 eV below the conduction-band bottom. (0/−1) lies 5.39 eV above the valence-band top and 1.11 eV below the conduction-band bottom. (−1/−2) lies 6.00 eV above the valence-band top and 0.51 eV below the conduction-band bottom. (−2/−3) lies 6.03 eV above the valence-band top and 0.47 eV below the conduction-band bottom.", "Counting from the valence-band top, the study from r²SCAN's energies, in the same gap, has (+2/+1) at 1.10 eV; (+1/0) at 3.78 eV; (0/−1) at 4.84 eV; (−1/−2) at 5.72 eV; (−2/−3) at 5.81 eV.", "At a charge of +1, with four unpaired electrons and 95% of the atoms' spin on one Fe, it has 4 N at 1.99 to 2.17 Å, where Li had 4 N at 2.06 to 2.20 Å. At a charge of 0, with three unpaired electrons and 98% of the atoms' spin on one Fe, it has 4 N at 2.10 to 2.24 Å, where Li had 4 N at 2.06 to 2.20 Å. At a charge of +2, with five unpaired electrons and 88% of the atoms' spin on one Fe, it has 5 N at 1.98 to 2.40 Å, where Li had 4 N at 2.06 to 2.20 Å. At a charge of −1, with two unpaired electrons and 90% of the atoms' spin on one Fe, it has 3 N at 2.00 to 2.21 Å, where Li had 4 N at 2.06 to 2.20 Å (of which 1 N is now 2.45 Å away), and lies 0.5 Å off the site. At a charge of −2, with one unpaired electron and 84% of the atoms' spin on one Fe, it has 3 N at 2.09 to 2.16 Å and 2 Si at 2.37 Å, where Li had 4 N at 2.06 to 2.20 Å (of which 1 N is now 2.68 Å away), and lies 0.7 Å off the site.", "The charge −2 is stable by only 0.02 eV, which is within this method's error, so it may not be stable at all. In the study in r²SCAN, the last electron at a charge of −3 is bound hardly more deeply, if at all, than one that traps itself in the perfect crystal, which gains 0.60 eV with its self-interaction avoided. So it may belong or pass to the host, and that charge may not be stable. HSE06 often makes so wide a gap too narrow, by a few tenths of an eV or, in the widest, by over 2 eV, so levels may lie further from one edge or both than is given, and one just inside the true gap may be missed."]}, "run_times": {"this_property": ["Our DFT code, r²SCAN single point (12 atoms, 96 k-points): 4 s on 4 vCPUs (Intel Xeon 6975P-C).", "Our DFT code, HSE06 single point with band energies (12 atoms, 48 k-points, bands at 6 k-points): 32 s on 16 vCPUs (AMD EPYC).", "Our DFT code, r²SCAN single point with band energies (12 atoms, 216 k-points, bands at 4 k-points): 13 s on 4 vCPUs (Intel Xeon).", "Our DFT code, r²SCAN DFPT Γ-point phonons, permittivity and Born charges with their ground state (12 atoms, 96 k-points, further k-points of its own for the field's response): 46 s on 4 vCPUs (Intel Xeon 6975P-C).", "pydefect, finite-size charge corrections, 47 runs: 2 to 4 s each on 4 vCPUs, summing to 1.9 min.", "Its runs, timed or not, include those on the perfect crystal, and the semilocal search for the defect's structures."]}}